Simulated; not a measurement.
{"series": "AlCl3* → AlCl2* + Cl*, on the clean faces of conductors", "what_changes": "the face", "about": "These values are gathered from the members' own records, and the series may have further members that aren't given here. A pair of members is compared in the methods that have both. The methods disagree on it if two put it in opposite orders, each by more than any stated margin, and it's otherwise too close to tell if one is within that margin. Signs are counted likewise. A percentage is null where the mean size is within the margin. Agreement between methods doesn't show that they're right.", "quantities": [{"quantity": "the reaction's energy, in eV", "methods_and_checks": ["Plane-wave PAW DFT. rev-vdW-DF2 made the structures and vibrations, from starts that learned potentials proposed, and r²SCAN+rVV10, optB88-vdW and RPBE are single points on those structures. optB88-vdW is close kin to rev-vdW-DF2, so their agreement shows little, and RPBE has no dispersion, so it binds large fragments too weakly. A star marks what is adsorbed. Each fragment is alone in its cell on a clean face, where a film that grows is crowded and rough. Energies are electronic, with no zero-point energy unless they say so. Against 9 binding energies of H, O and small molecules on Ru, Rh and Ir, derived from measurements, the mean absolute error was 0.33 eV (29% of the mean size) in rev-vdW-DF2, 0.49 (43%) in r²SCAN+rVV10, 0.33 (29%) in optB88-vdW and 0.29 (25%) in RPBE. In rev-vdW-DF2, all of them were too strong. RPBE's error is mostly that of NH₃ and two alkanes, which it binds too weakly or not at all. In rev-vdW-DF2, 7 differences between them of over 0.2 eV (0.61 on average) were 25% off, and 100% had the right sign. So rev-vdW-DF2 missed our pass mark (0.2 eV and 25%, with differences under 50% off and 85% right in sign). Trends between faces are barely tested. No measured case had a halogen, a precursor or a large ligand, or was on Mo or a compound. In all 26 whole reactions that were checked against tabulated enthalpies (of metal halides, carbonyls and RuO₄), all four methods put the way from the gaseous precursor to the film too far uphill, by a mean 1.6 to 1.9 eV a molecule (47% to 57% of the mean size). Their spread doesn't show this error, and how it's shared among the steps is unknown."], "members": [{"member": "Al₃Sc(111)", "rev-vdW-DF2": -0.23, "r²SCAN+rVV10": -0.25, "optB88-vdW": -0.21, "RPBE": -0.23}, {"member": "Al₃Ta(110)", "rev-vdW-DF2": 0.48, "r²SCAN+rVV10": 0.56, "optB88-vdW": 0.5, "RPBE": 0.39}, {"member": "Al₃Ti(110)", "rev-vdW-DF2": 0.2, "r²SCAN+rVV10": 0.23, "optB88-vdW": 0.22, "RPBE": 0.14}, {"member": "CoAl(110)", "rev-vdW-DF2": -0.4, "r²SCAN+rVV10": -0.63, "optB88-vdW": -0.3, "RPBE": -0.29}, {"member": "Cu(111)", "rev-vdW-DF2": 0.14, "optB88-vdW": 0.19, "RPBE": 0.16}, {"member": "D0₂₃-ZrAl₃(110)", "rev-vdW-DF2": -0.02, "r²SCAN+rVV10": 0.03, "optB88-vdW": 0.02, "RPBE": -0.08}, {"member": "Ir(111)", "rev-vdW-DF2": -0.05, "r²SCAN+rVV10": -0.09, "optB88-vdW": 0.04, "RPBE": 0.05}, {"member": "IrAl(110)", "rev-vdW-DF2": -0.02, "r²SCAN+rVV10": -0.01, "optB88-vdW": 0.02, "RPBE": -0.01}, {"member": "Mo(110)", "rev-vdW-DF2": -0.49, "r²SCAN+rVV10": -0.43, "optB88-vdW": -0.44, "RPBE": -0.3}, {"member": "Mo(111)", "rev-vdW-DF2": -0.19, "r²SCAN+rVV10": -0.22, "optB88-vdW": -0.19, "RPBE": -0.15}, {"member": "Mo(321)", "rev-vdW-DF2": -0.72, "r²SCAN+rVV10": -0.76, "optB88-vdW": -0.69, "RPBE": -0.81}, {"member": "Ni(111)", "rev-vdW-DF2": -0.24, "r²SCAN+rVV10": -0.22, "optB88-vdW": -0.19, "RPBE": -0.17}, {"member": "NiAl(100)", "rev-vdW-DF2": -0.01, "r²SCAN+rVV10": 0.01, "optB88-vdW": 0.01, "RPBE": -0.06}, {"member": "NiAl(110)", "rev-vdW-DF2": 0.25, "r²SCAN+rVV10": 0.15, "optB88-vdW": 0.33}, {"member": "Ni₂Al₃(10-11)", "rev-vdW-DF2": 0.09, "r²SCAN+rVV10": 0.19, "optB88-vdW": 0.11, "RPBE": -0.02}, {"member": "Rh(100)", "rev-vdW-DF2": -0.44, "r²SCAN+rVV10": -0.52, "optB88-vdW": -0.36}, {"member": "Rh(111)", "rev-vdW-DF2": -0.25, "r²SCAN+rVV10": -0.26, "optB88-vdW": -0.17, "RPBE": -0.14}, {"member": "Rh(211)", "rev-vdW-DF2": -0.43, "r²SCAN+rVV10": -0.47, "optB88-vdW": -0.38, "RPBE": -0.45}, {"member": "RhAl(110)", "rev-vdW-DF2": -0.16, "r²SCAN+rVV10": -0.18, "optB88-vdW": -0.12, "RPBE": -0.13}, {"member": "Ru(0001)", "rev-vdW-DF2": -0.38, "r²SCAN+rVV10": -0.37, "optB88-vdW": -0.29, "RPBE": -0.29}, {"member": "RuAl(100)", "rev-vdW-DF2": 0.51, "r²SCAN+rVV10": 0.65, "optB88-vdW": 0.47, "RPBE": 0.34}, {"member": "RuAl(110)", "rev-vdW-DF2": 0.0, "r²SCAN+rVV10": 0.04, "optB88-vdW": 0.06, "RPBE": 0.02}, {"member": "W(110)", "note": "AlCl2* has a pose 0.23 eV lower in rev-vdW-DF2 that counts as broken, though its Al–Cl distance is only 3.06 Å, so its energy depends on where a bond is taken to end.", "rev-vdW-DF2": -0.33, "r²SCAN+rVV10": -0.37, "optB88-vdW": -0.22, "RPBE": -0.01}, {"member": "γ-TiAl(110)", "rev-vdW-DF2": 0.16, "r²SCAN+rVV10": 0.22, "optB88-vdW": 0.18, "RPBE": 0.14}, {"member": "η₂-CuAl(001)", "rev-vdW-DF2": 0.15, "r²SCAN+rVV10": 0.25, "optB88-vdW": 0.13, "RPBE": 0.26}, {"member": "θ-CuAl₂(001)", "optB88-vdW": 0.01, "RPBE": 0.0}, {"member": "θ-CuAl₂(101)", "rev-vdW-DF2": 0.02, "r²SCAN+rVV10": 0.01, "optB88-vdW": 0.06, "RPBE": 0.02}]}, {"quantity": "the barrier, as the rise from the reactants to the highest of them, the top and the products, in eV", "methods_and_checks": ["Plane-wave PAW DFT. rev-vdW-DF2 made the structures and vibrations, from starts that learned potentials proposed, and r²SCAN+rVV10, optB88-vdW and RPBE are single points on those structures. optB88-vdW is close kin to rev-vdW-DF2, so their agreement shows little, and RPBE has no dispersion, so it binds large fragments too weakly. A star marks what is adsorbed. Each fragment is alone in its cell on a clean face, where a film that grows is crowded and rough. Energies are electronic, with no zero-point energy unless they say so. Against 15 barriers of small molecules on Ru, Rh, Ir and NiAl, derived from measurements (three are those of functionals that match molecular beams, one of them RPBE), the mean absolute error was 0.41 eV (46% of the mean size) in rev-vdW-DF2, 0.50 (55%) in r²SCAN+rVV10, 0.35 (39%) in optB88-vdW and 0.16 (18%) in RPBE. On average rev-vdW-DF2 put the 7 from the gas 0.56 eV (77%) too low, the 5 splittings on the surface 0.29 eV (31%) too low and the 3 recombinations 0.28 eV (22%) too high. In rev-vdW-DF2, 29 differences between them of over 0.2 eV (0.87 on average) were 58% off, and 86% had the right sign. So rev-vdW-DF2 missed our pass mark (0.2 eV and 25%, with differences under 50% off and 85% right in sign). RPBE met it. Trends between faces are barely tested. No measured case had a halogen, a precursor or a large ligand, or was on Mo or a silicide. In all 26 whole reactions that were checked against tabulated enthalpies (of metal halides, carbonyls and RuO₄), all four methods put the way from the gaseous precursor to the film too far uphill, by a mean 1.6 to 1.9 eV a molecule (47% to 57% of the mean size). Their spread doesn't show this error, and how it's shared among the steps is unknown."], "members": [{"member": "Al₃Sc(111)", "rev-vdW-DF2": 0.08, "r²SCAN+rVV10": 0.13, "optB88-vdW": 0.09, "RPBE": 0.12}, {"member": "Al₃Ta(110)", "rev-vdW-DF2": 0.54, "r²SCAN+rVV10": 0.63, "optB88-vdW": 0.54, "RPBE": 0.44}, {"member": "Al₃Ti(110)", "rev-vdW-DF2": 0.24, "r²SCAN+rVV10": 0.29, "optB88-vdW": 0.26, "RPBE": 0.25}, {"member": "CoAl(110)", "note": "On PET-MAD the molecule broke as it landed in 66 of 112 tries, so it probably also has a faster way to split than this one.", "r²SCAN+rVV10": 0.2, "optB88-vdW": 0.43, "RPBE": 0.48}, {"member": "Cu(111)", "rev-vdW-DF2": 0.21, "r²SCAN+rVV10": 0.19, "optB88-vdW": 0.24, "RPBE": 0.2}, {"member": "D0₂₃-ZrAl₃(110)", "rev-vdW-DF2": 0.14, "r²SCAN+rVV10": 0.19, "optB88-vdW": 0.16, "RPBE": 0.15}, {"member": "Ir(111)", "rev-vdW-DF2": 0.31, "r²SCAN+rVV10": 0.32, "RPBE": 0.38}, {"member": "IrAl(110)", "note": "The saddle's mode hardly changes the reacting Al–Cl distance, so it's mainly another motion, such as a turn, a slide or an approach to the slab.", "rev-vdW-DF2": 0.26, "r²SCAN+rVV10": 0.16, "optB88-vdW": 0.32}, {"member": "Mo(110)", "note": "On the lowest proposed path DFT found no saddle, and its start relaxed straight to the products. Further bonds part past its top. On PET-MAD the molecule broke as it landed in 84 of 112 tries, so it probably also has a faster way to split than this one.", "r²SCAN+rVV10": 0.25, "optB88-vdW": 0.2, "RPBE": 0.59}, {"member": "Mo(111)", "note": "On PET-MAD the molecule broke as it landed in 61 of 112 tries, so it probably also has a faster way to split than this one.", "rev-vdW-DF2": 0.29, "r²SCAN+rVV10": 0.29, "optB88-vdW": 0.31, "RPBE": 0.38}, {"member": "Mo(321)", "note": "On PET-MAD the molecule broke as it landed in 101 of 112 tries, so it probably also has a faster way to split than this one.", "rev-vdW-DF2": 0.13, "r²SCAN+rVV10": 0.13, "optB88-vdW": 0.15, "RPBE": 0.16}, {"member": "Ni(111)", "note": "On PET-MAD the molecule broke as it landed in 74 of 112 tries, so it probably also has a faster way to split than this one.", "rev-vdW-DF2": 0.01, "r²SCAN+rVV10": 0.0, "optB88-vdW": 0.03, "RPBE": 0.05}, {"member": "NiAl(100)", "rev-vdW-DF2": 0.26, "r²SCAN+rVV10": 0.34, "optB88-vdW": 0.26, "RPBE": 0.24}, {"member": "NiAl(110)", "r²SCAN+rVV10": 0.31, "optB88-vdW": 0.4, "RPBE": 0.47}, {"member": "Ni₂Al₃(10-11)", "rev-vdW-DF2": 0.48, "r²SCAN+rVV10": 0.53, "optB88-vdW": 0.49, "RPBE": 0.45}, {"member": "Rh(100)", "note": "On PET-MAD the molecule broke as it landed in 29 of 112 tries, so it probably also has a faster way to split than this one.", "rev-vdW-DF2": 0.09, "r²SCAN+rVV10": 0.11, "optB88-vdW": 0.1, "RPBE": 0.06}, {"member": "Rh(111)", "rev-vdW-DF2": 0.09, "r²SCAN+rVV10": 0.09, "optB88-vdW": 0.12, "RPBE": 0.15}, {"member": "Rh(211)", "note": "On PET-MAD the molecule broke as it landed in 33 of 112 tries, so it probably also has a faster way to split than this one.", "rev-vdW-DF2": 0.02, "r²SCAN+rVV10": 0.02, "optB88-vdW": 0.02, "RPBE": 0.03}, {"member": "RhAl(110)", "note": "On PET-MAD the molecule broke as it landed in 68 of 112 tries, so it probably also has a faster way to split than this one.", "rev-vdW-DF2": 0.0, "r²SCAN+rVV10": 0.0, "optB88-vdW": 0.02, "RPBE": 0.06}, {"member": "Ru(0001)", "note": "On the lowest proposed path DFT found no saddle, and its start relaxed straight to the products. On PET-MAD the molecule broke as it landed in 18 of 112 tries, so it probably also has a faster way to split than this one.", "rev-vdW-DF2": 0.0, "r²SCAN+rVV10": 0.0, "optB88-vdW": 0.0, "RPBE": 0.02}, {"member": "RuAl(100)", "note": "In DFT a rough band between a minimum of the reactants and one of the products showed no saddle above both, so the top is the highest minimum on it.", "rev-vdW-DF2": 0.57, "r²SCAN+rVV10": 0.69, "optB88-vdW": 0.54, "RPBE": 0.51}, {"member": "RuAl(110)", "note": "On PET-MAD the molecule broke as it landed in 24 of 112 tries, so it probably also has a faster way to split than this one.", "rev-vdW-DF2": 0.11, "r²SCAN+rVV10": 0.11, "optB88-vdW": 0.12, "RPBE": 0.17}, {"member": "W(110)", "note": "AlCl2* has a pose 0.23 eV lower in rev-vdW-DF2 that counts as broken, though its Al–Cl distance is only 3.06 Å, so its energy depends on where a bond is taken to end. On PET-MAD the molecule broke as it landed in 49 of 112 tries, so it probably also has a faster way to split than this one.", "rev-vdW-DF2": 0.02, "r²SCAN+rVV10": 0.05, "optB88-vdW": 0.08, "RPBE": 0.16}, {"member": "γ-TiAl(110)", "rev-vdW-DF2": 0.22, "r²SCAN+rVV10": 0.28, "optB88-vdW": 0.23, "RPBE": 0.25}, {"member": "η₂-CuAl(001)", "rev-vdW-DF2": 0.56, "r²SCAN+rVV10": 0.76, "optB88-vdW": 0.55, "RPBE": 0.75}, {"member": "θ-CuAl₂(001)", "rev-vdW-DF2": 0.28, "r²SCAN+rVV10": 0.33, "optB88-vdW": 0.28, "RPBE": 0.26}, {"member": "θ-CuAl₂(101)", "r²SCAN+rVV10": 0.05, "optB88-vdW": 0.06, "RPBE": 0.05}]}]}